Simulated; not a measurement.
{"formula": "PbS", "space_group": "P6_3/mmc", "property": "electric field gradients and quadrupole couplings", "method": {"name": "r²SCAN+rVV10", "program": "dft", "known_error": "In our tests on 74 crystals, 83 quadrupole couplings of various elements lay typically 10% from the measured ones, and within 25% four times in five, though small ones can be far off."}, "notes": ["The gradients are for atoms at rest. Vzz is the tensor's principal value of largest size. A coupling is the size of eQVzz/h, for the isotope's tabulated quadrupole moment Q (Stone, IAEA, INDC(NDS)-0833, 2021).", "Spin–orbit coupling is left out, which can move the gradients at and beside Pb. In our tests it moved some heavy elements' by next to nothing, and Bi's in Bi₂Se₃ by over half.", "We haven't compared a gradient at Pb with measurement, so the known error doesn't cover it.", "The remaining notes are on the crystal's structure and ground state.", "Without spin–orbit coupling, the gap in r²SCAN+rVV10 of a compound of Pb, Bi or Po can be far wider than the real one, as it is in PbTe and Bi₂Te₃.", "With spin–orbit coupling a gap in r²SCAN+rVV10 is usually too narrow, so it needn't be nearer the real one than the gap without."], "structure": {"cell": {"a": 4.092, "c": 7.317}, "sites": [["Pb", "2a", 0, 0, 0], ["S", "2c", "1/3", "2/3", 0.25]], "relaxed_in": "r²SCAN+rVV10", "starting_structure": "a calculated one from the Open Quantum Materials Database"}, "values": {"sites": {"Pb": {"Vzz_1e21_V_per_m2": -4.27, "asymmetry": 0.0}, "S": {"Vzz_1e21_V_per_m2": 2.62, "asymmetry": 0.0, "Vzz_axis": "along c", "isotope": "33S", "quadrupole_coupling_size_MHz": 4.39, "highest_NQR_line_MHz": 2.2}}}, "ground_state": {"method": "r²SCAN+rVV10", "program": "dft", "energy_above_hull_meV_per_atom": 68, "magnetic_order": "none"}, "notes_on_the_results": {"notes": ["By Löwdin's projections, S's p orbital along the axis of Vzz holds 1.52 electrons, and the two across it 1.58 each on average. These counts move charge from anions to cations, so they compare only between sites with like neighbours, and to about 0.03 electron. In our tests an imbalance of under 0.2 electron followed the gradient poorly.", "The remaining notes are on the crystal's structure and ground state.", "The crystal lies 68 meV per atom above another structure of this formula, a measured one (COD 9013402) in space group Fm-3m."]}, "run_times": {"this_property": ["r²SCAN+rVV10 single point with electric field gradients (4 atoms, 405 k-points): 8 s on 4 vCPUs (AMD EPYC).", "r²SCAN+rVV10 single point (4 atoms, 405 k-points): 7 s on 4 vCPUs (AMD EPYC).", "Together these used 60 vCPU-seconds."]}}